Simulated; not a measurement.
{"formula": "LiVO(PO4)·2H2O", "space_group": "Cmce", "property": "orbital make-up of the electronic states", "method": {"name": "r²SCAN+U (U = 1 eV on V), with Löwdin's projections of the states", "program": "our DFT code", "known_error": "In our tests on eleven compounds of Cr to Ni, VASP's U, which acts on other orbitals than our DFT code's, gave the d states 1 to 9 points more of the valence edge, in one made the lowest empty state another band's, and moved the d states' centre up by up to 0.4 eV and the anion's p down by up to 0.6 in the five where those were compared, while another choice of orbitals often changes a share by 10 to 60% of itself."}, "notes": ["Our DFT code projects the states on free atoms' orbitals, made orthogonal by Löwdin's method, and our own script averages over energy, so counts and shares are approximate.", "A shell's centre is the mean energy of the middle 80% of its filled states, over all its element's atoms, and its marks are the means around their 10% and 90% points. Its count includes its share of the bonds, so a formally empty shell has one too.", "What a shell has below the lowest energy that is counted, as in the 2s bands of N, O and F, is left out, so its count can be short.", "Energies are from the valence-band top, and states are counted down to −12 eV. A shell may have gaps between its marks, so its centre is a mean and needn't be a level. Weight in a distant band can pull a mark far out, and the centre too.", "The U lowers the filled states of the shell that it acts on and raises the empty ones, so these figures depend on its size.", "The shares of the highest filled and the lowest empty state are means over any states that are degenerate with them. Those within 0.3 eV can differ, since a flatter band nearby can outweigh that state.", "The rest of the states lies in shells that aren't named, such as most elements' outer s, or in no orbital, as between the atoms. Most metals' empty p shells aren't projected on, so their neighbours' counts and shares take in part of that weight.", "The remaining notes are on the crystal's structure and ground state.", "r²SCAN+U can choose the wrong magnetic order, or give one to a crystal that really has none.", "A U can give moments to a compound with one d electron that really has none, as it does the metal SrVO₃, and VO₂, whose ions really pair."], "caution": "The crystal's structure or ground state is in some doubt; see the notes after the results.", "values": {"filled_shells": {"V 3d": {"electrons_per_atom": 3.0, "centre_eV": -3.46, "lower_mark_eV": -6.7, "upper_mark_eV": -0.2}, "H 1s": {"electrons_per_atom": 0.4, "centre_eV": -8.57, "lower_mark_eV": -9.3, "upper_mark_eV": -5.8}, "P 3p": {"electrons_per_atom": 1.0, "centre_eV": -6.68, "lower_mark_eV": -7.7, "upper_mark_eV": -4.2}, "O 2p": {"electrons_per_atom": 5.0, "centre_eV": -4.63, "lower_mark_eV": -8.4, "upper_mark_eV": -2.5}}, "shares_within_0.3_eV_of_the_valence_band_top_percent": {"V 3d": 74, "O 2p": 23, "P 3p": 1, "the rest": 2}, "shares_within_0.3_eV_of_the_conduction_band_bottom_percent": {"V 3d": 70, "O 2p": 25, "the rest": 4}, "shares_of_the_highest_filled_state_percent": {"V 3d": 69, "O 2p": 29, "the rest": 1}, "shares_of_the_lowest_empty_state_percent": {"V 3d": 71, "O 2p": 23, "the rest": 6}, "other_spins_edge_below_the_valence_band_top_eV": 1.53, "other_spins_edge_above_the_conduction_band_bottom_eV": 0.73, "top_and_bottom_have_opposite_spins": false}, "structure": {"cell": {"a": 8.984, "b": 8.997, "c": 12.684}, "sites": [["Li", "8f", 0, 0.1211, 0.0662], ["V", "8f", 0, 0.1206, 0.7092], ["H", "16g", 0.0835, 0.1472, 0.4632], ["H", "16g", 0.2278, 0.0177, 0.939], ["P", "8e", 0.25, 0.1262, 0.25], ["O", "8d", 0.1638, 0, 0], ["O", "8f", 0, 0.1056, 0.8337], ["O", "8f", 0, 0.1675, 0.5096], ["O", "16g", 0.1485, 0.2202, 0.1794], ["O", "16g", 0.1574, 0.0293, 0.327]], "relaxed_in": "r²SCAN+U (U = 1 eV on V)", "starting_structure": "a measured one from the Crystallography Open Database"}, "ground_state": {"method": "r²SCAN+U", "program": "our DFT code", "energy_above_hull_meV_per_atom": 16, "magnetic_order": "ferromagnetic", "kind_of_order_is_decided_in_this_method": false}, "notes_on_the_results": {"notes": ["The remaining notes are on the crystal's structure and ground state.", "The magnetic order is undecided, since the lowest states are too close to rank with confidence.", "The gap depends on the order: in r²SCAN+U and on the same k-points, another state, with opposed spins and no net moment, has a gap that is 0.28 eV wider.", "The electrons with a U may settle in several states, and this is the lowest that a search found in this cell."]}, "run_times": {"this_property": ["Our DFT code, r²SCAN+U single point with density of states (56 atoms, 48 k-points, 405-point k-mesh for the density of states, spin-polarised): 2.2 min on 16 vCPUs (AMD EPYC)."]}}